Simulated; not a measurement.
{"formula": "C12H16I3KMnO15", "space_group": "P1", "property": "surface energy and band edges", "of": {"face": "(1 0 -1)", "terminations": ["I (out of HOI), with H (out of CH) at 0.42 Å, H at 0.56 Å, HO at 0.83 Å, I at 0.99 Å, O at 1.09 Å, O at 1.19 Å and CO2 at 1.75 Å beneath it as cut", "O, with C (out of CH) at 1.13 Å, HO (out of HOI) at 1.50 Å and H at 1.79 Å beneath it as cut"]}, "method": {"name": "r²SCAN+U+rVV10 (U = 1.7 eV on Mn) on a slab", "program": "dft"}, "notes": ["The cut isn't flat, but goes round some atoms.", "The slab's two sides differ, so its energy and stress are their means, and any pair of numbers is in the order of the terminations.", "With a U, the d or f electrons at a face may have several states, and no other was sought.", "The slab is bare and stoichiometric. A learned potential (PET-OMat) chose its cut.", "The values leave out spin–orbit coupling.", "The remaining notes are on the crystal's structure and ground state.", "In our tests on oxides of divalent Mn or Ni, the gap in r²SCAN with a U was mostly too narrow, by up to 1.8 eV.", "With spin–orbit coupling a gap in r²SCAN+U+rVV10 is usually too narrow, so it needn't be nearer the real one than the gap without.", "r²SCAN+U+rVV10 can choose the wrong magnetic order, or give one to a crystal that really has none."], "caution": "Some of these results are doubtful; see the notes after them.", "structure": {"cell": {"a": 5.752, "b": 9.037, "c": 10.891, "alpha": 92.43, "beta": 92.36, "gamma": 97.21}, "sites": [["K", "1a", -0.0027, 0.0049, -0.003], ["Mn", "1a", 0.6181, 0.0968, 0.7326], ["H", "1a", 0.0656, 0.0039, 0.6996], ["H", "1a", 0.0844, 0.6407, 0.9173], ["H", "1a", 0.1377, 0.6528, 0.7157], ["H", "1a", 0.1423, 0.0216, 0.2883], ["H", "1a", 0.1585, 0.2713, 0.3025], ["H", "1a", 0.2701, 0.3443, 0.0066], ["H", "1a", 0.3975, 0.3648, 0.8149], ["H", "1a", 0.4405, 0.4218, 0.1883], ["H", "1a", 0.4835, 0.9571, 0.9577], ["H", "1a", 0.5043, -0.0106, 0.3936], ["H", "1a", 0.523, 0.3284, 0.4207], ["H", "1a", 0.463, 0.1324, 0.9658], ["H", "1a", 0.7054, 0.4957, 0.9132], ["H", "1a", 0.8357, 0.0858, 0.5025], ["H", "1a", 0.8011, 0.491, 0.6389], ["H", "1a", 0.9078, 0.7943, 0.5909], ["C", "1a", 0.2671, 0.0739, 0.5169], ["C", "1a", 0.303, 0.2167, 0.2678], ["C", "1a", 0.4292, 0.3013, 0.1663], ["C", "1a", 0.4975, 0.0923, 0.4499], ["C", "1a", 0.5049, 0.223, 0.3657], ["C", "1a", 0.6127, 0.7616, 0.7022], ["C", "1a", 0.6755, 0.2579, 0.1806], ["C", "1a", 0.738, 0.4366, 0.8268], ["C", "1a", 0.7788, 0.5484, 0.7274], ["C", "1a", 0.8719, 0.8036, 0.6893], ["C", "1a", 0.9555, 0.3576, 0.8464], ["C", "1a", 0.9758, 0.6788, 0.7549], ["O", "1a", 0.0091, 0.7207, 0.8812], ["O", "1a", 0.0809, 0.0391, 0.4531], ["O", "1a", 0.1417, 0.4362, 0.8874], ["O", "1a", 0.2263, 0.0696, 0.2213], ["O", "1a", 0.2799, 0.0951, 0.6325], ["O", "1a", 0.3373, 0.2629, 0.0467], ["O", "1a", 0.4676, 0.8482, 0.7046], ["O", "1a", 0.484, 0.0465, 0.9104], ["O", "1a", 0.5437, 0.3293, 0.7896], ["O", "1a", 0.5605, 0.6168, 0.7147], ["O", "1a", 0.6896, 0.1159, 0.5377], ["O", "1a", 0.7177, 0.2216, 0.2966], ["O", "1a", 0.8155, 0.2512, 0.1017], ["O", "1a", 0.9282, 0.9493, 0.7392], ["O", "1a", 0.9373, 0.2208, 0.8185], ["I", "1a", 0.2183, 0.5984, 0.4385], ["I", "1a", 0.498, 0.7347, 0.0816], ["I", "1a", 0.8716, 0.6737, 0.2626]], "relaxed_in": "r²SCAN+U+rVV10 (U = 1.7 eV on Mn)", "starting_structure": "a measured one from the Crystallography Open Database", "slab": {"atoms": 144, "thickness_A": 15.4, "surface_cell": {"a": 9.04, "b": 12.11, "gamma": 95.6}}}, "values": {"mean_surface_energy_J_per_m2": null, "ionisation_energy_eV": null, "electron_affinity_eV": null}, "ground_state": {"method": "r²SCAN+U+rVV10", "program": "dft", "energy_above_hull_meV_per_atom": 160, "magnetic_order": "ferromagnetic", "kind_of_order_is_decided_in_this_method": false}, "notes_on_the_results": {"notes": ["As cut, the slab seems to have an electric field inside, from a polar cut or from charge that passes between its sides, and it wasn't relaxed. Another termination of this face needn't have one. Such a field tilts a slab's levels, and makes its energy depend on its thickness. So its figures are unreliable, and none is given as a value.", "The cut breaks 0.9 K–O (2.80 Å) bonds per nm², besides 0.9 K–O (2.98 Å) contacts and 3.7 H···O (1.61 to 1.87 Å) hydrogen bonds, for the two new faces together.", "The remaining notes are on the crystal's structure and ground state.", "The magnetic order is undecided, since the lowest states are too close to rank with confidence."], "on_the_method": {"known_error": "None applies, since it gives no value."}}, "run_times": {"this_property": ["The learned potential PET-OMat, first guess at the structure, which DFT may not use (48 atoms): 45 s on 4 vCPUs (Intel Xeon).", "The learned potential PET-OMat, screening and relaxations of candidate slabs, 8 runs: from 14 s (at most 96 atoms) to 15 min (at most 200 atoms, 7 faces) on 16 vCPUs, summing to 55 min.", "r²SCAN+U+rVV10 single point, 19 runs (spin-polarised): from 24 s (48 atoms, 24 k-points) to 34 min (144 atoms, 50 k-points, cell with vacuum) on 16 vCPUs, summing to 2.2 h.", "r²SCAN+U+rVV10 single point with band energies (48 atoms, 12 k-points, bands at 1 k-point, spin-polarised): 20 s on 16 vCPUs (Intel Xeon).", "HSE06 single point with band energies (48 atoms, 12 k-points, bands at 3 k-points, spin-polarised): 2.3 min on 32 vCPUs (Intel Xeon).", "Together these used 52 vCPU-hours.", "These runs were for 8 cuts of its faces together."]}}